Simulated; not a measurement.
{"material": "P2₁ HfZrO₄(10-2) on P4/mmm TiAl(101)", "what": "A dielectric film's permittivity, and the inverse capacitance of its ideal interface, calculated in r²SCAN+rVV10", "check_against_measurements": "The interface capacitance from this method failed its check against measurements, so it is only an ideal, abrupt interface's and shouldn't be taken for a real device's. On six measured capacitors it did worse than guessing, being about 60 m²/F too low for two of amorphous Al₂O₃, for which sapphire stood in, and from 7 too low to 9 too high for the others. The permittivities were far better than guessing, but also missed the bars that were set beforehand: the static one through a few crystals with soft modes, and the electronic one narrowly.", "cell": {"method": "Both lattices are from r²SCAN+rVV10 in VASP, and the electrode is strained to fit the film. This is the pair's smallest fit, whose faces needn't be those that would grow. The learned potential PET-MAD, with D3's dispersion, relaxed 32 placings and chose the endings and how the two lie. r²SCAN+rVV10 in our DFT code then relaxed the stack to 0.01 eV/Å, within any symmetry that it nearly had, and with the electrode's last 3 Å held where that potential left it. The DFT runs have no spin. It wasn't searched for unstable modes, and nothing tests whether the two would react.", "film": {"bulk_lattice_lengths_A": [5.039, 5.06, 5.247], "atoms": 120, "thickness_between_outer_atoms_A": 23.0, "plane_at_the_interface_before_relaxing": "2 O and 1 Zr and 1 Hf"}, "electrode": {"bulk_lattice_lengths_A": [2.806, 2.806, 4.061], "atoms": 40, "thickness_between_outer_atoms_A": 9.8, "plane_at_the_interface_before_relaxing": "4 Ti and 4 Al", "strain_in_the_plane": "+2.5% and +1.2%"}, "shortest_distance_across": "2.08 Å, from the electrode's Ti to the film's O"}, "warnings": ["The film is one ordered cell that stands in for an alloy, and its face is named on that cell's axes."], "definitions": "The permittivity is along the film's normal. For a film of thickness t, 1/C per area is t/(ε ε₀) plus this one interface's inverse capacitance, and a capacitor's other interface adds its own. t counts from where the film would begin if all its atoms had the density of its middle, and each Å by which that plane is moved into the film adds 11.29/ε m²/F. A negative value only means that the film acts thinner than t. The added oxide thickness is the same quantity in Å of SiO₂. The electrode's imperfect screening is included. A small part of that, the Fermi level's rise within its bands, was worked out from its levels outside the program. Here t counts from 1.05 Å above the electrode's highest atom. Our DFT code's own output counts t from the input's dielectric_boundary, midway between the two sides, and lacks that small part, so it prints another value.", "with_relaxed_ions": {"method": "r²SCAN+rVV10, on 5×3 k-points with 0.15 eV of Gaussian smearing. A charged sheet over the film draws in 3×10¹² electrons per cm², and the values come from a straight line through the potential's change in the film. The ions relax in its field, at 0 K, with the film free along its normal and in shear but clamped in its plane. Constant forces cancel those that the first relaxation left.", "program": "Our DFT code (PAW, 500 eV)", "known_error": "The permittivity was a median of 4% from measurements at room temperature, on 39 crystals, but four of the five measured above 30 came out 18 to 110% too high. The inverse capacitance failed its check, and in trials on about 40 stacks a thicker film, a tighter relaxation or an electrode's finer k-mesh moved it by up to 0.8 m²/F, but for one that then fell into another structure.", "errors_from_the_lines_bend_and_any_leak_alone": {"permittivity": 0.03, "inverse_capacitance_m2_per_F": 0.01}, "static_permittivity": 20.8, "inverse_interface_capacitance_m2_per_F": -0.1, "added_oxide_thickness_A": 0.0}, "with_frozen_ions": {"method": "r²SCAN+rVV10, on 5×3 k-points with 0.15 eV of Gaussian smearing. A charged sheet over the film draws in 3×10¹² electrons per cm², and the values come from a straight line through the potential's change in the film. The ions are frozen.", "program": "Our DFT code (PAW, 500 eV)", "known_error": "The permittivity was 5% too high on average, against 36 measured crystals. This inverse capacitance wasn't compared with measurements. A k-mesh twice as fine moved it by up to 0.3 m²/F on ten electrodes. VASP repeated it within 0.5 on five of the six stacks that had a value in both codes.", "errors_from_the_lines_bend_and_any_leak_alone": {"permittivity": 0.003, "inverse_capacitance_m2_per_F": 0.01}, "electronic_permittivity": 4.85, "inverse_interface_capacitance_m2_per_F": -1.2, "added_oxide_thickness_A": -0.4}, "bulk_crystal": {"method": "The dielectric response of the film's bulk crystal in r²SCAN+rVV10, along the film's normal, at 0 K and in a fixed cell", "program": "our DFT code", "known_error": "Against measurements, the electronic value was 5% too high on average (41 crystals). The static one was a median of 5% off (43), but up to 60% too high where a mode is soft, and over three times too high in rutile.", "pressure_at_this_lattice_GPa": 0.3, "static_permittivity": 20.7, "electronic_permittivity": 4.86}, "structure": {"about": "As relaxed above. The first 120 atoms are the film's.", "cell_in_the_plane_A": [[5.06, 0.0], [0.0, 11.362]], "symbols": "Hf O Zr O O O O O O Zr O Hf Hf O Zr O O O O O O Zr O Hf Hf O Zr O O O O O O Zr O Hf Hf O Zr O O O O O O Zr O Hf Hf O Zr O O O O O O Zr O Hf Hf O Zr O O O O O O Zr O Hf Hf O Zr O O O O O O Zr O Hf Hf O Zr O O O O O O Zr O Hf Hf O Zr O O O O O O Zr O Hf Hf O Zr O O O O O O Zr O Hf Ti Al Ti Al Ti Al Ti Al Ti Al Ti Al Ti Al Ti Al Ti Al Ti Al Ti Al Ti Al Ti Al Ti Al Ti Al Ti Al Ti Al Ti Al Ti Al Ti Al", "positions_A": "0.53 9.75 39.01; 1.65 8.39 39.83; 2.46 4.14 39.23; 1.44 2.59 39.88; 1.24 5.72 39.07; 3.72 5.87 38.90; 1.69 11.36 38.89; 4.25 11.43 38.79; 4.21 3.40 38.49; 0.36 1.69 38.45; 4.14 8.65 38.14; 2.46 7.34 38.34; 5.02 5.22 37.49; 1.66 3.82 37.40; 2.82 11.10 37.20; 1.59 9.23 37.33; 1.47 1.33 36.74; 3.98 1.43 36.53; 1.25 6.70 36.66; 3.77 6.77 36.46; 4.48 10.34 36.12; 5.03 8.39 36.11; 4.36 4.11 35.85; 2.66 2.90 35.80; 0.16 0.65 35.04; 1.95 10.88 35.11; 2.56 6.51 34.77; 1.88 4.61 34.78; 1.32 8.23 34.48; 3.84 8.31 34.28; 1.37 2.20 34.27; 3.89 2.30 34.09; 4.41 5.92 33.84; 5.12 4.01 33.83; 4.43 10.95 33.50; 2.60 9.83 33.52; 5.12 7.59 32.72; 1.86 6.45 32.73; 2.60 2.07 32.42; 1.90 11.51 32.42; 1.33 3.77 32.12; 3.87 3.86 31.95; 1.33 9.09 31.96; 3.87 9.18 31.79; 4.44 1.44 31.50; 5.13 10.88 31.48; 4.41 6.50 31.18; 2.59 5.35 31.18; 5.13 3.13 30.40; 1.89 1.99 30.40; 2.59 8.95 30.10; 1.90 7.04 30.08; 1.34 10.66 29.79; 3.87 10.75 29.62; 1.33 4.62 29.62; 3.86 4.72 29.46; 4.44 8.33 29.17; 5.12 6.42 29.15; 4.41 2.03 28.85; 2.60 0.89 28.85; 5.13 10.02 28.07; 1.88 8.88 28.07; 2.59 4.48 27.77; 1.91 2.57 27.74; 1.33 6.19 27.46; 3.86 6.28 27.29; 1.34 0.15 27.30; 3.87 0.25 27.12; 4.43 3.86 26.84; 5.13 1.95 26.81; 4.41 8.92 26.52; 2.60 7.78 26.52; 5.12 5.55 25.74; 1.87 4.40 25.74; 2.59 11.38 25.44; 1.90 9.46 25.42; 1.34 1.71 25.14; 3.87 1.81 24.94; 1.33 7.05 24.97; 3.87 7.15 24.79; 4.42 10.75 24.48; 5.12 8.85 24.49; 4.40 4.46 24.19; 2.60 3.31 24.20; 5.13 1.07 23.37; 1.86 11.28 23.41; 2.58 6.91 23.10; 1.88 5.00 23.11; 1.34 8.59 22.81; 3.87 8.72 22.61; 1.34 2.58 22.68; 3.88 2.69 22.42; 4.37 6.28 22.12; 5.13 4.39 22.16; 4.38 11.42 21.78; 2.62 10.25 21.85; 0.08 8.00 21.09; 1.79 6.77 21.08; 2.56 2.45 20.79; 1.82 0.58 20.83; 1.32 4.07 20.52; 3.86 4.20 20.26; 1.37 9.47 20.37; 3.92 9.61 20.11; 4.16 1.67 19.47; 0.18 11.20 19.70; 4.25 7.08 19.49; 2.61 5.73 19.53; 5.09 3.53 18.66; 1.70 2.33 18.74; 2.79 9.26 18.39; 1.83 7.49 18.47; 1.67 10.98 18.29; 4.17 10.86 17.80; 1.25 5.07 18.22; 3.85 5.09 17.76; 4.13 8.42 16.90; 0.13 6.73 17.63; 4.31 2.68 16.92; 2.95 1.16 17.66; 0.21 10.24 6.11; 2.71 0.29 6.00; 3.65 10.24 8.37; 1.11 0.30 8.34; 2.05 10.23 10.68; 4.57 0.29 10.65; 0.38 10.25 13.00; 2.98 0.26 12.94; 3.97 10.21 15.66; 1.46 0.31 15.16; 0.21 1.71 6.11; 2.71 3.13 6.00; 3.65 1.71 8.37; 1.11 3.14 8.34; 2.02 1.71 10.60; 4.57 3.13 10.65; 0.53 1.71 12.91; 2.98 3.16 12.93; 3.91 1.74 15.08; 1.45 3.14 15.10; 0.21 4.55 6.11; 2.71 5.97 6.00; 3.65 4.55 8.37; 1.11 5.98 8.34; 2.05 4.55 10.67; 4.58 5.97 10.65; 0.35 4.55 12.97; 2.96 5.94 12.94; 3.84 4.55 15.75; 1.35 5.97 15.09; 0.21 7.40 6.11; 2.71 8.81 6.00; 3.65 7.39 8.37; 1.11 8.82 8.34; 2.04 7.40 10.61; 4.58 8.83 10.65; 0.50 7.42 12.88; 2.98 8.85 12.95; 3.88 7.41 15.10; 1.47 8.86 15.12"}, "run_times": ["structure search with the learned potential PET-MAD and D3 (160 atoms): 422 s on 16 vCPUs (AMD EPYC).", "r²SCAN+rVV10 relaxation of the stack in our DFT code (160 atoms): 1,049 s on 32 vCPUs (AMD EPYC).", "r²SCAN+rVV10 gating of the stack with frozen ions in our DFT code (160 atoms): 714 s on 32 vCPUs (AMD EPYC).", "r²SCAN+rVV10 gating of the stack with relaxed ions in our DFT code (160 atoms): 3,212 s on 60 vCPUs (Intel Xeon).", "r²SCAN+rVV10 dielectric response of the bulk crystal in our DFT code (12 atoms): 72 s on 16 vCPUs (AMD EPYC)."]}